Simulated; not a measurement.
{"formula": "HoWO4Cl", "space_group": "C2/m", "property": "band gap", "method": {"name": "HSE06, without phonons or spin–orbit coupling, but for the values that name the coupling", "program": "our DFT code"}, "notes": ["HSE06's band edges were sought on its k-mesh, at points where the ground state's bands lie at or near their edges, and where its own levels pointed to a narrower gap. So a place that symmetry doesn't fix is usually taken from those bands, and is only rough.", "Real 4f levels can lie within the gap, and absorb light below it.", "Coordinates of k are in the reciprocal axes of the conventional cell.", "The remaining notes are on the crystal's structure and ground state.", "Ho is calculated as trivalent, with its 4f electrons held in the core, so their moment and levels are left out. Its PAW file is pslibrary's, regenerated with an added f projector that was set by agreement with VASP.", "The ground state's values with spin–orbit coupling are our DFT code's without it, plus the changes that VASP finds in r²SCAN, since our DFT code can't add it with our PAW files that hold 4f electrons in the core."], "values": {"band_gap_eV": 4.46, "gap_type": "indirect", "valence_top_at": "zone-boundary point k = (0.5, 0.5, 0)", "conduction_bottom_at": "zone-boundary point k = (0, 0, 0.5)", "least_direct_gap_eV": 4.85, "least_direct_gap_at": "near k = (0.03, 0, 0.11)", "band_gap_with_spin_orbit_eV": 4.42, "least_direct_gap_with_spin_orbit_eV": 4.79}, "structure": {"cell": {"a": 10.225, "b": 7.21, "c": 6.825, "beta": 107.63}, "sites": [["Ho", "4i", 0.2231, 0, 0.1132], ["W", "4i", 0.3631, 0, 0.7329], ["O", "4i", 0.297, 0, 0.4638], ["O", "4i", 0.4556, 0, 0.1937], ["O", "8j", 0.201, 0.3087, 0.1556], ["Cl", "4i", 0.0095, 0, 0.7648]], "relaxed_in": "r²SCAN", "starting_structure": "a calculated one from the Materials Project"}, "ground_state": {"method": "r²SCAN", "program": "our DFT code", "energy_above_hull_meV_per_atom": 0, "band_gap_eV": 3.59, "band_gap_with_spin_orbit_eV": 3.55, "magnetic_order_without_4f_moments": "none"}, "notes_on_the_results": {"notes": ["The gap with spin–orbit coupling is HSE06's, less the 0.04 eV that the coupling takes from the gap in VASP's r²SCAN on this structure. That is only an estimate. The least direct gap with it is estimated in the same way. The coupling can't be added in our DFT code, since our PAW files with 4f electrons in the core are only scalar-relativistic."], "on_the_method": {"known_error": "In our tests on 35 oxides of early transition metals to which it gave over 4 eV, HSE06's gap was always wider than the measured one, mostly an edge of absorption, by 1.0 eV on average."}}, "run_times": {"this_property": ["Our DFT code, HSE06 single point with band energies (14 atoms, 3×3×3 k-mesh, bands at 7 k-points): 83 s on 16 vCPUs (AMD EPYC)."]}}